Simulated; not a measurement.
{"formula": "MnPt", "space_group": "P4/mmm", "property": "vacancy", "of": {"defect": "Mn vacancy", "charge": 0}, "method": {"name": "r²SCAN supercell, relaxed in a fixed cell", "program": "dft", "known_error": "In 25 pure metals the vacancy's energy was 0.3 eV from the measured one on average and up to 1.1 eV off; no alloy or metallic compound was checked, and of magnetic compounds only two oxides, whose O vacancies were 0.3 and 0.9 eV too high."}, "notes": ["It is in an antiferromagnetic supercell of 48 atoms that repeats every 9.3 Å.", "In the compound the chemical potential of Mn is at most its element's, and wherever it is lower, the vacancy costs less by as much.", "The values leave out spin–orbit coupling.", "The remaining notes are on the crystal's structure and ground state.", "r²SCAN can give a metal moments that are too large, or that the real one lacks, and can choose the wrong order.", "r²SCAN's large moments on Mn made several metals' volumes over 5% too large in our tests."], "caution": "Some of these results are doubtful; see the notes after them.", "values": {"formation_energy_with_its_atom_put_in_its_element_eV": 2.06, "the_same_with_no_atom_moved_eV": 2.15, "element_as": "antiferromagnetic δ-Mn (space group Im-3m, lower in r²SCAN than its usual form)", "change_of_net_moment_muB": 4.9}, "structure": {"cell": {"a": 2.834, "c": 3.659}, "sites": [["Mn", "1a", 0, 0, 0], ["Pt", "1d", 0.5, 0.5, 0.5]], "relaxed_in": "r²SCAN", "starting_structure": "a measured one from the Crystallography Open Database"}, "ground_state": {"method": "r²SCAN", "program": "dft", "energy_above_hull_meV_per_atom": 0, "magnetic_order": "antiferromagnetic"}, "notes_on_the_results": {"notes": ["Relaxing moves the nearest atoms: 8 Pt by under 0.01 Å on average; 4 Mn by 0.08 Å inwards on average.", "The defect shifts the Fermi level of so small a cell, so the energy can lie 0.5 eV above a lone defect's.", "A learned potential (PET-OMat) gave DFT its first guess, and found no other low minimum by pushing the atoms around this vacancy."]}, "run_times": {"this_property": ["The learned potential PET-OMat, relaxations of a supercell with a vacancy (47 atoms, 1 defect position): 15 s on 16 vCPUs (AMD EPYC).", "r²SCAN relaxation in a fixed cell, 2 runs (3×3×3 k-mesh, spin-polarised): 7.0 min (48 atoms, 4 steps) and 12 min (47 atoms, 3 steps) on 16 vCPUs (AMD EPYC).", "r²SCAN single point, 2 runs (4 atoms, spin-polarised): 7 s (324 k-points) and 24 s (2,592 k-points) on 4 vCPUs (AMD EPYC).", "r²SCAN single point (47 atoms, 3×3×3 k-mesh, spin-polarised): 3.7 min on 16 vCPUs (Intel Xeon).", "r²SCAN single point (47 atoms, 216 k-points, spin-polarised): 17 min on 32 vCPUs (AMD EPYC).", "Together these used 15 vCPU-hours.", "Its runs, timed or not, include those on the perfect crystal, but not any shared ones behind its element's energy."]}}